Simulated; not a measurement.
{"formula": "Ga2BiP", "space_group": "I-42d", "property": "refractive index and optical absorption", "method": {"name": "r²SCAN with spin–orbit coupling, by independent particles, without excitons, local fields or phonons", "program": "dft"}, "notes": ["Optical spectrum by independent particles, in the DFT code with r²SCAN and spin–orbit coupling, on the structure that r²SCAN+rVV10 relaxed, without excitons, local fields or phonons. Each transition is smeared by 0.1 eV, which limits how well an onset is placed.", "The remaining notes are on the crystal's structure and ground state.", "Without spin–orbit coupling, the gap in r²SCAN+rVV10 of a compound of Pb, Bi or Po can be far wider than the real one, as it is in PbTe and Bi₂Te₃.", "With spin–orbit coupling a gap in r²SCAN+rVV10 is usually too narrow, so it needn't be nearer the real one than the gap without."], "caution": "Some of these results are doubtful; see the notes after them.", "structure": {"cell": {"a": 5.877, "c": 11.577}, "sites": [["Ga", "8d", 0.298, 0.25, 0.125], ["Bi", "4a", 0, 0, 0], ["P", "4b", 0, 0, 0.5]], "relaxed_in": "r²SCAN+rVV10", "starting_structure": "a calculated one from the Alexandria database"}, "values": {"refractive_index_at_589_nm": null, "onset_of_direct_absorption_at_1_per_μm_eV": null}, "ground_state": {"method": "r²SCAN+rVV10", "program": "dft", "energy_above_hull_meV_per_atom": 57, "magnetic_order": "none"}, "notes_on_the_results": {"notes": ["Since the spectrum couldn't be moved to HSE06's gap, none of the figures in these notes is given as a value.", "The coupling has inverted r²SCAN's bands, as their symmetry shows, so the gap has closed and opened again. A shift would move such a gap the wrong way. So the spectrum isn't moved to HSE06's gap. r²SCAN's least direct gap is 0.02 eV with the coupling and 0.24 without, and its band gap 0.02 and 0.24.", "Averaged over polarisations, absorption reaches 1 per μm (10⁴ cm⁻¹) at 0.04 eV, which is 0.02 eV above the band gap of 0.02 eV, and 10 per μm at 1.39 eV. At 589 nm (2.10 eV) it is 38 per μm.", "The polarisations' onsets lie close together: their spread, from where one reaches 1 per μm to where all do, is 0.02 eV.", "Up to 7 eV, the mean ε₂ has peaks of 32 at 0.1 eV and 17 at 3.4 eV.", "With the ions held, the mean permittivity is 118.65 in the static limit, for a long-wave index of 10.89 and a birefringence of 7.333. At 589 nm the mean refractive index is 4.45 (4.65 across c and 4.02 along c), with a birefringence of 0.631. That photon's energy lies above the direct gap, so the index there is the real part of a complex one, and can change fast with the wavelength. The mean index doesn't rise from 656 nm to 486, where it is 4.34 and 3.76, so it has no Abbe number.", "Sunlight (AM1.5G) offers 69.0 mA/cm² above the band gap of 0.02 eV, of which a film 500 nm thick on a mirror, with no reflection at its front, absorbs 64.1. With only the radiative loss of a perfect absorber with that gap, the film's efficiency would be 0.0%.", "Without the coupling, by the same functional and shift, absorption would reach 1 per μm at 0.60 eV, which is 0.36 eV above its band gap of 0.24 eV; at 589 nm the absorption would be 42 per μm and the index 4.41; the film's efficiency would be 2.2%.", "With the coupling the unshifted direct gap is under 0.15 eV. In this sum one k-point at so narrow a gap stands for its whole cell of the mesh, or is missed, so the absorption near the edge and the permittivity can be out several times over."], "on_the_method": {"known_error": "Our tests don't cover a spectrum that fails its checks."}}, "run_times": {"this_property": ["r²SCAN single point, 2 runs (8 atoms): 5 s (75 k-points) and 9 s (200 k-points) on 4 vCPUs (Intel Xeon 6975P-C).", "r²SCAN single point with band energies, 3 runs (8 atoms, 147 k-points): from 6 s (bands at 3 k-points) to 24 s (bands at 70 k-points) on 4 vCPUs, summing to 39 s.", "HSE06 single point with band energies, 2 runs (8 atoms, 75 k-points): 24 s (bands at 2 k-points) and 36 s (bands at 3 k-points) on 16 vCPUs.", "r²SCAN+SOC single point with band energies (8 atoms, 75 k-points, with a search for the band edges over many further k-points): 17 s on 4 vCPUs (AMD EPYC 9R45).", "r²SCAN+SOC ground state and band symmetries (8 atoms, 6×6×6 k-mesh): 25 s on 16 vCPUs (AMD EPYC).", "r²SCAN+SOC single point with independent-particle optics (8 atoms, 147 k-points, 9,408-point k-mesh for the optics, 74 empty bands): 14 min on 32 vCPUs (AMD EPYC).", "r²SCAN single point with independent-particle optics (8 atoms, 147 k-points, 9,408-point k-mesh for the optics, 37 empty bands): 2.8 min on 16 vCPUs (AMD EPYC).", "r²SCAN single point with independent-particle optics (8 atoms, 144 k-points, 37 empty bands): 5.4 min on 4 vCPUs (Intel Xeon).", "Together these used 9.2 vCPU-hours."]}}